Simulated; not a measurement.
{"formula": "Cs5S2I", "space_group": "I4/mcm", "property": "Bader charges", "method": {"name": "r²SCAN+rVV10, with Bader's analysis of the density", "program": "our DFT code", "known_error": "In our tests on over 100 crystals, our DFT code's and VASP's mean charges of an element differed by 0.01 e in the median, and by about 0.3 e at most, in perchlorates, where our DFT code's match a calculation with all the electrons."}, "notes": ["A Bader charge is not an oxidation state: in a salt it's usually smaller, and in an alloy it also counts how the atoms share the space.", "Our own script averages the atoms' charges, and gives any maximum of the density on a bond between two like atoms of a non-metal or metalloid to those atoms.", "The values leave out spin–orbit coupling.", "The remaining notes are on the crystal's structure and ground state.", "The gap in r²SCAN+rVV10 is typically 20 to 30% too narrow, by our tests."], "values": {"mean_charges_e": {"Cs": 0.75, "S": -1.46, "I": -0.82}, "mean_basin_volumes_Å3": {"Cs": 40.6, "S": 40.8, "I": 60.1}}, "structure": {"cell": {"a": 9.521, "c": 15.265}, "sites": [["Cs", "4c", 0, 0, 0], ["Cs", "16l", 0.1446, 0.6446, 0.1292], ["S", "8h", 0.3417, 0.8417, 0], ["I", "4a", 0, 0, 0.25]], "relaxed_in": "r²SCAN+rVV10", "starting_structure": "a calculated one from the Open Quantum Materials Database"}, "ground_state": {"method": "r²SCAN+rVV10", "program": "our DFT code", "energy_above_hull_meV_per_atom": 25, "magnetic_order": "none"}, "run_times": {"this_property": ["Our DFT code, r²SCAN+rVV10 single point with Bader charges (16 atoms, 75 k-points): 44 s on 4 vCPUs (Intel Xeon)."]}}